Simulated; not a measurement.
{"formula": "CsCdF3", "space_group": "Pm-3m", "property": "electric field gradients and quadrupole couplings", "method": {"name": "r²SCAN", "program": "dft", "known_error": "In our tests on 74 crystals, 83 quadrupole couplings of various elements lay typically 10% from the measured ones, and within 25% four times in five, though small ones can be far off."}, "notes": ["The gradients are for atoms at rest. Vzz is the tensor's principal value of largest size.", "The remaining notes are on the crystal's structure and ground state.", "The gap of a halide in r²SCAN is typically 25 to 35% too narrow, by our tests."], "values": {"sites": {"Cs": {"Vzz_1e21_V_per_m2": 0.0}, "Cd": {"Vzz_1e21_V_per_m2": 0.0}, "F": {"Vzz_1e21_V_per_m2": 8.76, "asymmetry": 0.0, "Vzz_axis": "along ⟨100⟩ (towards a neighbouring Cd)"}}}, "structure": {"cell": {"a": 4.476}, "sites": [["Cs", "1a", 0, 0, 0], ["Cd", "1b", 0.5, 0.5, 0.5], ["F", "3c", 0, 0.5, 0.5]], "relaxed_in": "r²SCAN", "starting_structure": "a calculated one from the Materials Project"}, "ground_state": {"method": "r²SCAN", "program": "dft", "energy_above_hull_meV_per_atom": 0, "magnetic_order": "none"}, "notes_on_the_results": {"notes": ["Among the atoms of F, Vzz lies along 3 different directions.", "By Löwdin's projections, F's p orbital along the axis of Vzz holds 1.85 electrons, and the two across it 1.92 each on average. These counts move charge from anions to cations, so they compare only between sites with like neighbours, and to about 0.03 electron. In our tests an imbalance of under 0.2 electron followed the gradient poorly."]}, "run_times": {"this_property": ["r²SCAN single point with electric field gradients (5 atoms, 500 k-points): 3 s on 4 vCPUs (AMD EPYC).", "r²SCAN single point (5 atoms, 500 k-points): 4 s on 4 vCPUs (AMD EPYC).", "Together these used 28 vCPU-seconds."]}}